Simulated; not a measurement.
{"formula": "ScAgBi2", "space_group": "P4/nmm", "property": "Bader charges", "method": {"name": "r²SCAN+rVV10, with Bader's analysis of the density", "program": "our DFT code", "known_error": "In our tests on over 100 crystals, our DFT code's and VASP's mean charges of an element differed by 0.01 e in the median, and by about 0.3 e at most, in perchlorates, where our DFT code's match a calculation with all the electrons."}, "notes": ["Sites are numbered by element in the order of the structure's list, and are given only where an element's atoms differ by 0.05 e or more.", "A Bader charge is not an oxidation state: in a salt it's usually smaller, and in an alloy it also counts how the atoms share the space.", "Our own script averages the atoms' charges, and gives any maximum of the density on a bond between two like atoms of a non-metal or metalloid to those atoms.", "Electrons between the atoms, as in an electride, count as an atom's unless the density has a maximum there.", "The values leave out spin–orbit coupling."], "structure": {"origin_choice": 2, "cell": {"a": 4.385, "c": 10.1}, "sites": [["Sc", "2c", 0.25, 0.25, 0.2588], ["Ag", "2a", 0.75, 0.25, 0], ["Bi", "2b", 0.75, 0.25, 0.5], ["Bi", "2c", 0.25, 0.25, 0.8045]], "relaxed_in": "r²SCAN+rVV10", "starting_structure": "a calculated one from the Alexandria database"}, "values": {"mean_charges_e": {"Sc": 1.49, "Ag": -0.27, "Bi": -0.61}, "charges_of_unlike_sites_e": {"Bi1": -0.51, "Bi2": -0.71}, "mean_basin_volumes_Å3": {"Sc": 13.5, "Ag": 21.3, "Bi": 31.1}}, "ground_state": {"method": "r²SCAN+rVV10", "program": "our DFT code", "energy_above_hull_meV_per_atom": 110, "magnetic_order": "none"}, "run_times": {"this_property": ["Our DFT code, r²SCAN+rVV10 single point with Bader charges (8 atoms, 486 k-points): 23 s on 4 vCPUs (AMD EPYC)."]}}